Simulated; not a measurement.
{"formula": "TiV2O6", "space_group": "C2/m", "property": "Bader charges", "method": {"name": "r²SCAN+U (U = 1.4 eV on Ti and 1 eV on V), with Bader's analysis of the density", "program": "our DFT code", "known_error": "In our tests on over 100 crystals, our DFT code's and VASP's mean charges of an element differed by 0.01 e in the median, and by about 0.3 e at most, in perchlorates, where our DFT code's match a calculation with all the electrons."}, "notes": ["Sites are numbered by element in the order of the structure's list, and are given only where an element's atoms differ by 0.05 e or more.", "A Bader charge is not an oxidation state: in a salt it's usually smaller, and in an alloy it also counts how the atoms share the space.", "Our own script averages the atoms' charges, and gives any maximum of the density on a bond between two like atoms of a non-metal or metalloid to those atoms.", "The remaining notes are on the crystal's structure and ground state.", "r²SCAN+U can choose the wrong magnetic order, or give one to a crystal that really has none.", "A U can give moments to a compound with one d electron that really has none, as it does the metal SrVO₃, and VO₂, whose ions really pair."], "caution": "The crystal's structure or ground state is in some doubt; see the notes after the results.", "structure": {"cell": {"a": 10.1, "b": 3.178, "c": 7.053, "beta": 93.46}, "sites": [["Ti", "2a", 0, 0, 0], ["V", "4i", 0.2683, 0, 0.682], ["O", "4i", 0.1384, 0, 0.819], ["O", "4i", 0.1728, 0, 0.4217], ["O", "4i", 0.4142, 0, 0.8699]], "relaxed_in": "r²SCAN+U (U = 1.4 eV on Ti and 1 eV on V)", "starting_structure": "a calculated one from the Alexandria database"}, "values": {"mean_charges_e": {"Ti": 2.44, "V": 2.16, "O": -1.13}, "charges_of_unlike_sites_e": {"O1": -1.04, "O2": -1.15, "O3": -1.19}, "mean_basin_volumes_Å3": {"Ti": 7.1, "V": 7.7, "O": 14.7}}, "ground_state": {"method": "r²SCAN+U", "program": "our DFT code", "energy_above_hull_meV_per_atom": 91, "magnetic_order": "antiferromagnetic", "kind_of_order_is_decided_in_this_method": false}, "notes_on_the_results": {"notes": ["The remaining notes are on the crystal's structure and ground state.", "The magnetic order is undecided, since the lowest states are too close to rank with confidence.", "The gap depends on the order: in r²SCAN+U and on the same k-points, another state, with a net moment of 2.0 μB per formula unit, has a gap that is 0.22 eV narrower."]}, "run_times": {"this_property": ["Our DFT code, r²SCAN+U single point with Bader charges (18 atoms, 192 k-points, spin-polarised): 20 s on 16 vCPUs (AMD EPYC)."]}}